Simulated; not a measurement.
{"formula": "C14H14N4O3", "space_group": "P-1", "property": "effective masses", "method": {"name": "r²SCAN+rVV10 without spin–orbit coupling or phonons, as the bare bands' conductivity masses, averaged over each edge's carriers at 300 K", "program": "The DFT code and BoltzTraP2 26.3.1"}, "notes": ["A carrier's mass is the harmonic mean over directions.", "The distance to the next band is the least at one k-point, among the states within 0.1 eV of the edge.", "A density-of-states mass gives the effective density of states at 300 K, and can lie under the conductivity mass where a band isn't parabolic.", "Values are capped at 50 mₑ. A heavier mass is only rough, and the interpolation's noise can make it far too light.", "Coordinates of k are in the reciprocal axes of the conventional cell."], "caution": "Some of these results are doubtful; see the notes after them.", "structure": {"cell": {"a": 6.586, "b": 7.177, "c": 13.981, "alpha": 99.23, "beta": 101.98, "gamma": 91.65}, "sites": [["C", "2i", 0.0307, 0.1504, 0.2374], ["C", "2i", 0.0524, 0.6708, 0.3183], ["C", "2i", 0.0655, 0.6372, 0.2196], ["C", "2i", 0.0665, 0.1725, 0.3417], ["C", "2i", 0.1829, 0.0772, 0.1893], ["C", "2i", 0.2002, 0.8253, 0.915], ["C", "2i", 0.2211, 0.6299, 0.3887], ["C", "2i", 0.2371, 0.5632, 0.1869], ["C", "2i", 0.2542, 0.1251, 0.3957], ["C", "2i", 0.3698, 0.0283, 0.2439], ["C", "2i", 0.3961, 0.5563, 0.3578], ["C", "2i", 0.403, 0.5232, 0.258], ["C", "2i", 0.4089, 0.751, 0.9507], ["C", "2i", 0.4052, 0.0526, 0.3466], ["H", "2i", 0.0841, 0.2708, 0.6602], ["H", "2i", 0.0782, 0.7527, 0.9404], ["H", "2i", 0.1567, 0.0587, 0.1093], ["H", "2i", 0.201, 0.9778, 0.9413], ["H", "2i", 0.2234, 0.7182, 0.6567], ["H", "2i", 0.2381, 0.5383, 0.1086], ["H", "2i", 0.2802, 0.1465, 0.4758], ["H", "2i", 0.4064, 0.5978, 0.9288], ["H", "2i", 0.4523, 0.7825, 0.0316], ["H", "2i", 0.4872, 0.9704, 0.2058], ["H", "2i", 0.4498, 0.9857, 0.6109], ["H", "2i", 0.5296, 0.816, 0.9216], ["H", "2i", 0.4612, 0.5348, 0.7649], ["H", "2i", 0.5242, 0.5225, 0.4136], ["O", "2i", 0.0977, 0.3397, 0.9409], ["O", "2i", 0.1546, 0.7937, 0.8082], ["O", "2i", 0.2587, 0.2477, 0.8233], ["N", "2i", 0.0743, 0.7306, 0.517], ["N", "2i", 0.0906, 0.7542, 0.6137], ["N", "2i", 0.1085, 0.3138, 0.853], ["N", "2i", 0.2311, 0.6561, 0.491]], "relaxed_in": "r²SCAN+rVV10", "starting_structure": "a measured one from the Crystallography Open Database"}, "values": {"electron_mass_mₑ": 16, "electron_masses_by_direction_mₑ": {"along a": 8.2, "at 8° from b": 23, "at 8° from the normal to the ab plane": "over 50"}, "electron_density_of_states_mass_mₑ": 12, "effective_density_of_conduction_states_at_300_K_per_cm3": 1.1e+21, "conduction_bottom_at": "zone-boundary point k = (0.5, 0, −0.5)", "distance_to_the_next_conduction_band_eV": 0.0, "hole_mass_mₑ": 12, "hole_masses_by_direction_mₑ": {"at 2° from a": 5.2, "at 3° from b": 17, "normal to the ab plane": "over 50"}, "hole_density_of_states_mass_mₑ": 7.1, "effective_density_of_valence_states_at_300_K_per_cm3": 4.8e+20, "valence_top_at": "zone-boundary point k = (0, 0, 0.5)", "distance_to_the_next_valence_band_eV": 0.07}, "ground_state": {"method": "r²SCAN+rVV10", "program": "dft", "energy_above_hull_meV_per_atom": 351, "magnetic_order": "none"}, "notes_on_the_results": {"notes": ["Electrons, whose edge lies at the zone-boundary point k = (0.5, 0, −0.5): 8.18 mₑ along a, 22.9 at 8° from b and 58 at 8° from the normal to the ab plane, with a harmonic mean of 16.4. Their density-of-states mass, with all bands and valleys, is 12.5 mₑ. At the edge's own wavevector, the next band lies 0.01 eV higher. Among the states within 0.1 eV of the edge, that vertical distance falls to zero.", "Holes, whose edge lies at the zone-boundary point k = (0, 0, 0.5): 5.24 mₑ at 2° from a, 17.3 at 3° from b and 780 normal to the ab plane, with a harmonic mean of 12.0. Their density-of-states mass, with all bands and valleys, is 7.13 mₑ. At the edge's own wavevector, the next band lies 0.15 eV lower. Among the states within 0.1 eV of the edge, that vertical distance falls to about 0.07 eV.", "HSE06 puts the conduction bottom at zone-boundary point k = (0.5, 0, 0), so the electrons' masses may differ from these.", "The remaining notes are on the crystal's structure and ground state.", "Its volume ends 8% smaller than in the measured structure from which it began. The calculation leaves out thermal and zero-point expansion.", "In our tests on crystals of molecules, so narrow a gap in r²SCAN+rVV10 was typically 25 to 40% narrower than HSE06's, which may itself be too narrow."], "on_the_method": {"known_error": "We have no test on crystals of molecules or on bands as narrow as its electrons' and holes', whose masses depend strongly on the functional, and whose real carriers often hop as small polarons."}}, "run_times": {"this_property": ["r²SCAN+rVV10 single point with band energies, 5 runs (70 atoms, 24 k-points): from 15 s (bands at 1 k-point) to 2.5 min (bands at 320 k-points) on 16 vCPUs (Intel Xeon), summing to 5.8 min.", "BoltzTraP2, band interpolation and Boltzmann transport (70 atoms, 4 bands, 205 irreducible k-points): 2 s on 4 vCPUs (Intel Xeon).", "Together these used 93 vCPU-minutes."]}}